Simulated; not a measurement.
{"formula": "C3H9Cl3GaOP", "space_group": "Cc", "property": "refractive index and optical absorption", "method": {"name": "r²SCAN+rVV10 by independent particles, moved to HSE06's gap, without excitons, local fields, phonons or spin–orbit coupling", "program": "dft", "known_error": "In our tests on three crystals of molecules or rare-gas atoms the refractive index was 6 to 9% too high, partly because their relaxed cells are denser than the measured ones."}, "notes": ["The onsets rest on HSE06's gap, which is too narrow in such crystals, and leave out excitons, which lower a real edge and so take back much of that error, or reverse it. In our two tests, that gap lay 0.3 and 0.4 eV above the measured edge of absorption.", "The remaining notes are on the crystal's structure and ground state.", "In a crystal of molecules, the gap in r²SCAN+rVV10 was typically 35 to 45% narrower than by G₀W₀ in our tests."], "structure": {"cell": {"a": 8.114, "b": 10.113, "c": 12.179, "beta": 106.47}, "sites": [["Ga", "4a", -0.0001, 0.2471, -0.0028], ["H", "4a", 0.0373, 0.1021, 0.3008], ["H", "4a", 0.0257, 0.3113, 0.6978], ["H", "4a", 0.0279, 0.1921, 0.5908], ["H", "4a", 0.0687, 0.3623, 0.5691], ["H", "4a", 0.2836, 0.1706, 0.8726], ["H", "4a", 0.2808, 0.0441, 0.7698], ["H", "4a", 0.3348, 0.4423, 0.8192], ["H", "4a", 0.383, 0.4851, 0.6905], ["H", "4a", 0.4779, 0.1207, 0.844], ["C", "4a", 0.087, 0.2829, 0.6321], ["C", "4a", 0.3405, 0.1368, 0.8064], ["C", "4a", 0.401, 0.4104, 0.7574], ["P", "4a", 0.3112, 0.2576, 0.6962], ["O", "4a", 0.3982, 0.2042, 0.6082], ["Cl", "4a", 0.1388, 0.0629, 0.043], ["Cl", "4a", 0.1758, 0.4062, 0.9868], ["Cl", "4a", 0.3019, 0.2686, 0.3348]], "relaxed_in": "r²SCAN+rVV10", "starting_structure": "a measured one from the Crystallography Open Database"}, "values": {"refractive_index_at_long_wavelengths": 1.61, "electronic_permittivity": 2.58, "refractive_index_at_589_nm": 1.62, "refractive_index_at_589_nm_by_polarisation": {"at 25° from c": 1.6, "at 42° from a": 1.63, "along b": 1.63}, "birefringence_at_long_wavelengths": 0.031, "birefringence_at_589_nm": 0.033, "abbe_number": 54, "onset_of_direct_absorption_at_1_per_μm_eV": 6.7, "onset_above_band_gap_eV": 0.14, "onset_of_direct_absorption_at_10_per_μm_eV": 7.08, "direct_absorption_at_589_nm_per_μm": 0, "efficiency_of_an_ideal_solar_cell_0.5_μm_thick_by_direct_absorption_percent": 0.0}, "ground_state": {"method": "r²SCAN+rVV10", "program": "dft", "energy_above_hull_meV_per_atom": 0, "magnetic_order": "none"}, "notes_on_the_results": {"notes": ["Every transition is moved up by 0.97 eV, which makes the least direct gap 6.66 eV, as in HSE06. The band gap in HSE06 is 6.57 eV, and without phonons nothing is absorbed between the two.", "The transition across r²SCAN+rVV10's least direct gap, at Γ, is weak: its Kane energy 2|p|²/m is 0.90 eV, as a mean over polarisations. The first transition at that point whose mean Kane energy is 1 eV or more lies 0.06 eV higher.", "Some polarisation reaches 1 per μm at 6.67 eV, and at 6.82 eV all of them do, a spread of 0.14 eV. The first polarisation lies at 50° from c and the last at 24° from c, 74° apart.", "Up to 14 eV, the mean ε₂, smoothed by 0.1 eV, has peaks of 1.3 at 7.5 eV, 3.5 at 9.1 eV, 3.6 at 10.3 eV and 4.7 at 11.7 eV."]}, "run_times": {"this_property": ["HSE06 single point with band energies (36 atoms, 12 k-points, bands at 4 k-points): 28 s on 16 vCPUs (AMD EPYC).", "r²SCAN+rVV10 single point with independent-particle optics (36 atoms, 45 k-points, 177 bands, k·p interpolation between the k-points): 39 s on 16 vCPUs (AMD EPYC).", "r²SCAN+rVV10 single point with independent-particle optics (36 atoms, 45 k-points, 1 k-point for the optics, 72 empty bands): 25 s on 16 vCPUs (AMD EPYC).", "Together these used 25 vCPU-minutes."]}}